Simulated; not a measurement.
{"formula": "Sc4Sb3As", "space_group": "Cmmm", "property": "electric field gradients and quadrupole couplings", "method": {"name": "r²SCAN", "program": "dft", "known_error": "In our tests on 74 crystals, 83 quadrupole couplings of various elements lay typically 10% from the measured ones, and within 25% four times in five, though small ones can be far off."}, "notes": ["The gradients are for atoms at rest. Vzz is the tensor's principal value of largest size. A coupling is the size of eQVzz/h, for the isotope's tabulated quadrupole moment Q (Stone, IAEA, INDC(NDS)-0833, 2021). A site's number counts its element's sites in the structure's order.", "Spin–orbit coupling is left out, which can move the gradients at and beside Sb. In our tests it moved some heavy elements' by next to nothing, and Bi's in Bi₂Se₃ by over half."], "caution": "Some of these results are doubtful; see the notes after them.", "structure": {"cell": {"a": 8.206, "b": 11.57, "c": 4.077}, "sites": [["Sc", "4g", 0.2362, 0, 0], ["Sc", "4j", 0, 0.2426, 0.5], ["Sb", "2c", 0.5, 0, 0.5], ["Sb", "4e", 0.25, 0.25, 0], ["As", "2d", 0, 0, 0.5]], "relaxed_in": "r²SCAN", "starting_structure": "a calculated one from the Alexandria database"}, "values": {"sites": {"Sc1": {"Vzz_1e21_V_per_m2": -0.39, "asymmetry": 0.07, "isotope": "45Sc", "quadrupole_coupling_size_MHz": 2.08, "highest_NQR_line_MHz": 0.447}, "Sc2": {"Vzz_1e21_V_per_m2": 0.39, "asymmetry": 0.07, "isotope": "45Sc", "quadrupole_coupling_size_MHz": 2.09, "highest_NQR_line_MHz": 0.448}, "Sb1": {"Vzz_1e21_V_per_m2": -1.26, "asymmetry": 0.26, "isotope": "121Sb", "quadrupole_coupling_size_MHz": 16.5, "highest_NQR_line_MHz": 4.89}, "Sb2": {"Vzz_1e21_V_per_m2": -0.71, "asymmetry": 0.53, "isotope": "121Sb", "quadrupole_coupling_size_MHz": 9.35, "highest_NQR_line_MHz": 2.67}, "As": {"Vzz_1e21_V_per_m2": -0.29, "asymmetry": 0.45, "Vzz_axis": "along a", "isotope": "75As", "quadrupole_coupling_size_MHz": 2.21, "highest_NQR_line_MHz": 1.14}}}, "ground_state": {"method": "r²SCAN", "program": "dft", "energy_above_hull_meV_per_atom": 25, "magnetic_order": "none"}, "notes_on_the_results": {"notes": ["At As, a coarser mesh of k-points changes the gradient by 5%.", "By Löwdin's projections, As's p orbital along the axis of Vzz holds 1.40 electrons, and the two across it 1.40 each on average. These counts move charge from anions to cations, so they compare only between sites with like neighbours, and to about 0.03 electron. In our tests an imbalance of under 0.2 electron followed the gradient poorly.", "At Sc1, Sc2, Sb1 and Sb2, a coarser mesh of k-points may change the gradient by up to a quarter, or by 0.04 × 10²¹ V/m² where it is small."]}, "run_times": {"this_property": ["r²SCAN single point with electric field gradients, 2 runs (8 atoms): 13 s (960 k-points) and 26 s (2,000 k-points) on 16 vCPUs (AMD EPYC).", "r²SCAN single point (8 atoms, 432 k-points): 34 s on 4 vCPUs (AMD EPYC).", "Together these used 13 vCPU-minutes."]}}